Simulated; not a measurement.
{"formula": "Sr3Cu2Al7", "space_group": "R-3m", "property": "orbital make-up of the electronic states", "method": {"name": "r²SCAN, with Löwdin's projections of the states", "program": "our DFT code", "known_error": "In our tests on 61 crystals, our DFT code and VASP agreed within 0.05 eV on a centre and 1 point on a share nine times in ten, but another choice of orbitals often changes a share by 10 to 60% of itself, and typically moves a centre by 0.1 eV, or by 0.3 for an early metal's d and 0.7 for a metal's p."}, "notes": ["Our DFT code projects the states on free atoms' orbitals, made orthogonal by Löwdin's method, and our own script averages over energy, so counts and shares are approximate.", "A shell's centre is the mean energy of the middle 80% of its filled states, over all its element's atoms, and its marks are the means around their 10% and 90% points. Its count includes its share of the bonds, so a formally empty shell has one too.", "Energies are from the Fermi level, and states are counted down to −12 eV, or −17 for Al 3p. A shell may have gaps between its marks, so its centre is a mean and needn't be a level. Weight in a distant band can pull a mark far out, and the centre too.", "Densities of states are of both spins, and are converged to about 5%, except beside narrow peaks and in dips. Those at the Fermi level are averaged over about 0.1 eV, so beside a steep edge they take in its tail.", "The rest of the states lies in shells that aren't named, such as most elements' outer s, or in no orbital, as between the atoms. Most metals' empty p shells aren't projected on, so their neighbours' counts and shares take in part of that weight.", "The empty d shell of Sr is projected on for the shares, and not for the counts.", "The d shell of Sr is wide enough to take in part of the neighbours' states, so its weight at the Fermi level can be too high."], "values": {"filled_shells": {"Cu 3d": {"electrons_per_atom": 9.7, "centre_eV": -3.48, "lower_mark_eV": -4.2, "upper_mark_eV": -2.6}, "Al 3p": {"electrons_per_atom": 2.6, "centre_eV": -2.66, "lower_mark_eV": -6.5, "upper_mark_eV": -0.5}}, "states_at_the_fermi_level_per_eV_per_atom": 0.39, "mean_states_per_eV_per_atom_in_ranges_from_the_fermi_level": {"−1.5 to 0 eV": 0.5, "−0.3 to 0 eV": 0.4, "0 to 0.3 eV": 0.36, "0 to 1.5 eV": 0.32}, "shares_at_the_fermi_level_percent": {"Al 3p": 52, "Sr 4d": 29, "Cu 3d": 3, "the rest": 16}, "states_at_the_fermi_level_per_eV_per_atom_of_its_element": {"Sr 4d": 0.44, "Cu 3d": 0.08, "Al 3p": 0.35}}, "structure": {"cell": {"a": 5.721, "c": 26.325}, "sites": [["Sr", "3a", 0, 0, 0], ["Sr", "6c", 0, 0, 0.1432], ["Cu", "6c", 0, 0, 0.3352], ["Al", "3b", 0, 0, 0.5], ["Al", "18h", 0.1652, 0.8348, 0.2586]], "relaxed_in": "r²SCAN", "starting_structure": "a calculated one from the Alexandria database"}, "ground_state": {"method": "r²SCAN", "program": "our DFT code", "energy_above_hull_meV_per_atom": 26, "magnetic_order": "none"}, "notes_on_the_results": {"notes": ["Within 1.5 eV of the Fermi level the density of states, per eV and atom and averaged over about 0.1 eV, is highest (0.66) at −1.35 eV. It stays above half of that from −2.38 to +0.68 eV, which reaches beyond those 1.5 eV. Within 1.5 eV of the Fermi level it is lowest (0.23) at +1.05 eV."]}, "run_times": {"this_property": ["Our DFT code, r²SCAN single point with density of states, 2 runs (12 atoms, 7×7×7 k-mesh, 14×14×14 k-mesh for the density of states): 25 to 34 s each on 16 vCPUs (AMD EPYC).", "Of these, the runs added for the analysis of the shells (methods run: r²SCAN) used 9.1 vCPU-minutes.", "Of these, the runs added for the analysis of the Fermi level (methods run: r²SCAN) used 6.7 vCPU-minutes.", "A calculation may also rest on runs that weren't added for it."]}}